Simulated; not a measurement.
{"formula": "BaCdS2", "space_group": "Pnma", "property": "dielectric response", "method": {"name": "r²SCAN perturbation theory for the field, and r²SCAN+rVV10 finite displacements for the vibrations, at 0 K", "program": "dft", "known_error": "In our tests against measurements, in r²SCAN, electronic permittivities of main-group and closed-shell compounds were typically 4% too high (65 crystals), and static ones from 20 to 40 were 16% off (20, mostly measured at room temperature)."}, "notes": ["The indices and the reflectance, at normal incidence, hold well below the gap and above the vibrations, and the polarisability is by Clausius and Mossotti's relation. A single permittivity is a mean over directions, and the single index and the reflectance follow from the mean electronic permittivity. The principal indices are listed lowest first, and the birefringence is their spread.", "Tensors have x along a and y in the plane of a and b, and a Born tensor is that of the atom at its site's listed position, with a row for each direction of the field. An element's sites are numbered in the structure's order.", "The listed frequencies are harmonic, at Γ and transverse, with each degenerate set given once. Stability away from Γ wasn't calculated.", "The remaining notes are on the crystal's structure and ground state.", "The gap in r²SCAN+rVV10 is typically 20 to 30% too narrow, by our tests."], "caution": "The crystal's structure or ground state is in some doubt; see the notes after the results.", "structure": {"cell": {"a": 7.244, "b": 4.19, "c": 13.868}, "sites": [["Ba", "4c", 0.1297, 0.25, 0.1419], ["Cd", "4c", 0.3864, 0.25, 0.8915], ["S", "4c", 0.1113, 0.25, 0.7453], ["S", "4c", 0.2327, 0.25, 0.4762]], "relaxed_in": "r²SCAN+rVV10", "starting_structure": "a measured one from the Crystallography Open Database"}, "values": {"static_permittivity": 30.2, "electronic_permittivity": 5.54, "ionic_permittivity": 24.6, "refractive_index": 2.35, "principal_refractive_indices": [2.345, 2.356, 2.36], "birefringence": 0.015, "reflectance_below_the_gap": 0.163, "electronic_polarisability_Å3_per_formula_unit": 15.1, "static_permittivity_tensor": [[41.5, 0, 0], [0, 11.6, 0], [0, 0, 37.4]], "electronic_permittivity_tensor": [[5.57, 0, 0], [0, 5.5, 0], [0, 0, 5.55]], "born_charges_e": [{"site": "Ba", "mean": 2.67, "tensor": [[2.68, 0, -0.06], [0, 2.82, 0], [-0.27, 0, 2.51]]}, {"site": "Cd", "mean": 2.34, "tensor": [[2.31, 0, 0.18], [0, 2.26, 0], [0.26, 0, 2.46]]}, {"site": "S1", "mean": -2.48, "tensor": [[-2.77, 0, -0.31], [0, -2.16, 0], [-0.05, 0, -2.51]]}, {"site": "S2", "mean": -2.54, "tensor": [[-2.22, 0, 0], [0, -2.92, 0], [0.07, 0, -2.47]]}], "infrared_active_frequencies_cm-1": [29, 35, 65, 72, 83, 93, 110, 119, 135, 177, 190, 209, 235, 239, 254, 264, 310], "permittivity_that_each_adds": [7.92, 8.84, 0.01, 0.01, 1.13, 0.33, 1.02, 0.66, 0.68, 1.34, 0.77, 0.97, 0.12, 0.66, 0.0, 0.12, 0.05], "other_optical_frequencies_cm-1": [23, 45, 50, 52, 59, 64, 68, 73, 78, 85, 86, 93, 109, 124, 149, 159, 159, 172, 178, 193, 219, 223, 239, 250, 251, 254, 266, 317], "highest_polar_longitudinal_frequency_cm-1": 319}, "ground_state": {"method": "r²SCAN+rVV10", "program": "dft", "energy_above_hull_meV_per_atom": 12, "magnetic_order": "none"}, "notes_on_the_results": {"notes": ["Of the 24.6 that the ions add to the mean permittivity, 8.84 comes from the vibration at 35 cm⁻¹ (kinetic energy 67% Cd, 21% Ba and 12% S) and 7.92 from that at 29 cm⁻¹ (76% Cd and 15% Ba). The polar vibrations' mean frequency, weighted by what each adds and taken over inverse squares, is 38 cm⁻¹.", "The lowest optical vibration's kinetic energy is 72% Cd and 21% Ba, and the highest one's 89% S and 10% Cd.", "The structure's symmetry forbids piezoelectricity.", "The remaining notes are on the crystal's structure and ground state.", "Learned potentials relaxed some other structures of this formula and put them higher, and DFT didn't calculate them, so one may still be lower."]}, "run_times": {"this_property": ["r²SCAN+rVV10 finite-difference Γ-point phonons with their ground state (16 atoms, 32 k-points): 74 s on 16 vCPUs (AMD EPYC).", "r²SCAN DFPT permittivity and Born charges with their ground state (16 atoms, 32 k-points, further k-points of its own for the field's response): 47 s on 16 vCPUs (AMD EPYC).", "Together these used 32 vCPU-minutes."]}}